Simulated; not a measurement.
{"formula": "K4Au3I", "space_group": "R-3m", "property": "relaxed structure and formation energy", "method": {"name": "r²SCAN", "program": "our DFT code", "known_error": "On alloys and other crystals with few anions or none in our tests, it missed measured formation enthalpies by 0.05 eV per atom and volumes by 1.5% on average. Its competing phases and elements may have used any of our builds. Put on one zero, their energies agreed within 0.13 meV per atom in nine of ten, but about one magnetic run in fifty ended in another state."}, "notes": ["A learned potential took the relaxation's first steps, and DFT finished it. No distortion of lower symmetry was looked for, except any that an order of spins or orbitals brings, so the crystal may be unstable against one.", "The values with spin–orbit coupling rest on a further run, with no atom moved. All the others leave it out. In our tests on six compounds, our DFT code and VASP differed by 0.01 eV per atom on average in the coupling's effect on the formation energy.", "The hull is built from a list of measured and predicted phases of these elements, in the same method. Most of those were relaxed by a learned potential and then loosely by DFT, which in a few left the potential's cell as it was.", "In our tests the cohesive energies of 22 transition metals missed by 0.4 eV per atom on average, and a compound carries its elements' errors in proportion.", "A label such as K1 counts that element's sites, in the structure's order.", "The formation energy is relative to bcc K, fcc Au and solid I₂.", "Our list of phases has no other structure of this formula, so none was compared.", "In an intermetallic compound, boride, carbide or silicide of a transition metal, the gap in r²SCAN can be too wide as well as too narrow."], "structure": {"cell": {"a": 5.634, "c": 28.769}, "sites": [["K", "6c", 0, 0, 0.1188], ["K", "6c", 0, 0, 0.3729], ["Au", "3a", 0, 0, 0], ["Au", "6c", 0, 0, 0.2577], ["I", "3b", 0, 0, 0.5]], "relaxed_in": "r²SCAN", "before_relaxation": {"source": "a calculated one from the Alexandria database", "space_group": "R-3m", "cell": {"a": 5.728, "c": 28.915}, "sites": [["K", "6c", 0, 0, 0.1199], ["K", "6c", 0, 0, 0.3729], ["Au", "3a", 0, 0, 0], ["Au", "6c", 0, 0, 0.2562], ["I", "3b", 0, 0, 0.5]]}}, "values": {"formation_energy_eV_per_atom": -0.628, "energy_above_hull_meV_per_atom": 52, "cohesive_energy_eV_per_atom": 2.49, "band_gap_eV": 1.29, "gap_is_direct": false, "least_direct_gap_eV": 2.23, "density_g_per_cm3": 5.51, "volume_Å3_per_atom": 32.96, "magnetic_order": "none", "formation_energy_with_spin_orbit_eV_per_atom": -0.578, "band_gap_with_spin_orbit_eV": 1.24, "least_direct_gap_with_spin_orbit_eV": 2.12, "dimensions_of_bonding": 3, "is_polar": false, "nearest_neighbours_Å": {"K–Au": 3.31, "K–I": 3.53}, "neighbours": {"K1": "5 Au (1 at 3.42, 3 at 3.48 and 1 at 4.00 Å), 3 I at 3.53 Å and 3 K at 3.97 Å", "K2": "7 Au (1 at 3.31, 3 at 3.41 and 3 at 3.45 Å), 1 I at 3.66 Å and 6 K at 3.97 Å", "Au1": "8 K (2 at 3.42 and 6 at 3.45 Å)", "Au2": "8 K (7 at 3.31 to 3.48 and 1 at 4.00 Å) and 3 Au at 3.91 Å", "I": "8 K (6 at 3.53 and 2 at 3.66 Å) [IK₈ cube]"}, "lowest_mixture_of_other_formulas": [{"formula": "KAu", "space_group": "Cmcm", "share_of_atoms": 0.75, "formation_energy_eV_per_atom": -0.336, "structure_is_from": "Alexandria"}, {"formula": "KI", "space_group": "Fm-3m", "share_of_atoms": 0.25, "formation_energy_eV_per_atom": -1.71, "structure_is_from": "the Materials Project"}], "energy_above_that_mixture_meV_per_atom": 52}, "notes_on_the_results": {"notes": ["No moments survive from a start with parallel spins.", "The band gap is indirect, from the zone-boundary point k = (0, 0, 1.5) to the zone-boundary point k = (0.5, 0, 0.5). The least direct gap lies at the zone-boundary point k = (0.5, 0, 0.5). Here k is in the reciprocal axes of the conventional cell."]}, "run_times": {"relaxation_and_ground_state": ["The learned potential PET-MAD, first guess at the structure, which DFT may not use (8 atoms): 18 s on 4 vCPUs (Intel Xeon).", "Our DFT code, r²SCAN single point, 3 runs (8 atoms): from 9 s (36 k-points) to 15 s (196 k-points) on 4 vCPUs (Intel Xeon), summing to 36 s.", "Our DFT code, r²SCAN relaxation (8 atoms, 32 k-points, 4 steps): 11 s on 4 vCPUs (Intel Xeon).", "Our DFT code, r²SCAN single point with band energies, 2 runs (8 atoms, 32 k-points): 15 s (bands at 32 k-points) and 19 s (bands at 47 k-points) on 4 vCPUs (Intel Xeon).", "Our DFT code, r²SCAN+SOC single point with band energies (8 atoms, 36 k-points, bands at 10 k-points): 26 s on 4 vCPUs (Intel Xeon).", "Together these used 8.3 vCPU-minutes."]}}